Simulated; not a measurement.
{"conductor": "CuAl2 (θ phase)", "grain_boundary": "asymmetric 31° boundary (-5 -3 4)/(-3 2 1)", "guest": "O", "series": ["O at the asymmetric 31° boundary (-5 -3 4)/(-3 2 1) of CuAl2 (θ phase)", "1.81 guests per nm² at the asymmetric 31° boundary (-5 -3 4)/(-3 2 1) of CuAl2 (θ phase)"], "method_of_the_energies": "Plane-wave PAW DFT in our DFT code, at 0 K, without vibrations or spin–orbit coupling. The periodic cell has 238 atoms, and two boundaries about 15 Å apart, which an inversion makes alike. r²SCAN relaxed its atoms (to 0.015 eV/Å, on a coarser mesh, and without the program's test for saddles) and its third vector. The energies are single points on a mesh of 18 k-points in the whole zone, in a single layer along the normal, with a Gaussian smearing of 0.15 eV extrapolated to none, and with the search for lower electronic states on. Those in PBEsol and RPBE are on r²SCAN's structures, scaled evenly to each method's own bulk volume. The plane waves fade out smoothly around 540 eV in r²SCAN, 510 eV in PBEsol and 510 eV in RPBE. The segregation energy is the mean cost of moving a guest to the boundary from the perfect crystal, so a negative one favours the boundary. In the perfect crystal the guest is taken as an added atom, and has the lowest of 2 forms that r²SCAN relaxed, in holes that a learned potential proposed. That cell is fixed, and has 144 sites and 66 k-points. Any of the host's formula units that are gained or lost count at the bulk's energy. The clean boundary has the same cutoffs and k-points.", "method_of_the_resistance": "Landauer transmission at zero bias between two semi-infinite perfect crystals, from plane-wave PAW DFT in our DFT code, in r²SCAN, PBEsol and LAK (the meta-GGA of Lebeda, Aschebrock and Kümmel), all on one structure. The junction's potential comes from a slab of 347 atoms, with about 15 Å or more of each crystal, k-points that span 38 Å or more, a Gaussian smearing of 0.1 eV and no search for lower electronic states. Each crystal's potential comes from a bulk run of its own. The plane waves fade out smoothly around 540 eV in r²SCAN, 510 eV in PBEsol and 570 eV in LAK. The conductance per area, G, is averaged over the electrons' energies at 300 K, with the atoms at rest, and is summed over 42 inequivalent k-points in r²SCAN, on a fixed mesh of 10×8. With G₁ and G₂ the perfect crystals' ballistic conductances, the specific resistance is 1/G − (1/G₁ + 1/G₂)/2, a formula that takes the arriving electrons' directions to be randomised. 1 fΩ m² is 10⁻¹⁵ Ω m². The junction is one boundary of the periodic cell, cut midway to the next on each side, and not relaxed again. The program's second, refined self-consistent run was left out.", "structure_found_by": "The clean boundary is the lowest that r²SCAN relaxed after a search on learned potentials. Each of its repeats was given 2 guests. 4 independent searches, and one more from their best, made 12,931 trials on the learned NEP89 and PET-MAD-XS, many with annealing, that varied the guests' places and the host's atoms. The learned PET-MAD ranked the best, and another learned potential annealed the lowest again. r²SCAN relaxed 17 candidates, and this is the lowest that ended soundly, as the relaxation's mesh ranked them. No larger repeat was tried, and the search kept the boundary to a layer about 10 Å thick. The host could rebuild, so the added resistance includes any change of the host's own form, and the segregation energy any gain that the clean boundary's search had missed.", "tests": "For three lone O and C atoms at such boundaries in Ru and Cu, finer meshes at the boundary changed the segregation energy by at most 0.025 eV (2.5%). A finer sum over k-points, with 15 Å of each crystal in place of 11, changed the added resistance by at most 3% of itself. Thicker grains weren't tested with a guest. Without one, grains about 1.7 times as thick changed the resistance by 7% in MoSi2, by 4% in Cu and by under 2% in seven other conductors. On 15 ordered grain boundaries in 11 conductors, 25 Å of each crystal in the slab changed the resistance by at most 0.5%. As a second code, SIESTA with TBtrans repeated 21 of our smaller general boundaries and faults in PBEsol, on the same structures and by the same formula. Of those, 9 had guests, and all were drawn at random. Our DFT code's whole resistance differed from SIESTA's by a median 0.9%, and by at most 19%.", "lab_check": "We found no usable measurement of what a known amount of an impurity adds to a boundary's resistance. On elemental metals' clean boundaries this method missed its lab check, as in earlier studies, since real polycrystals resisted up to several times as much. These energies haven't been compared with measurements.", "geometry": {"chosen": "At random, from the boundaries with unlike planes on the two sides that fit a small periodic cell, are turned by over 15° and lie over 10° from a symmetric one. It stands for a general boundary, but isn't a draw from a real film's.", "lower grain": {"plane": "(-5 -3 4)", "along_x": "[1 -3 -1]"}, "upper grain": {"plane": "(-3 2 1)", "along_x": "[-1 -1 -1]"}, "disorientation_deg": 31, "that_smallest_equivalent_rotation's_axis_from_the_boundary's_normal_deg": 90, "largest_strain_of_either_grain_in_the_plane_percent": 0.4, "r²SCAN_lattice_constants_A": [6.001, 6.001, 4.8]}, "guests_per_nm2": 1.81, "segregation_energy_eV": {"r²SCAN": -0.26, "PBEsol": -0.22, "RPBE": -0.25}, "resistance": {"r²SCAN": {"specific_resistance_fOhm_m2": 1.13, "conductance_per_fOhm_m2": 0.4584, "perfect_crystal's_ballistic_conductance_per_fOhm_m2": {"lower grain": 0.962, "upper grain": 0.933}, "percent_of_channels_reflected": {"lower grain": 52.3, "upper grain": 50.8}, "percent_that_must_reflect_for_want_of_a_channel_at_the_same_wavevector_of_this_cell": {"lower grain": 7.0, "upper grain": 4.0}, "change_in_the_resistance_on_every_other_k_point_percent": 0.2}, "PBEsol": {"specific_resistance_fOhm_m2": 1.06, "conductance_per_fOhm_m2": 0.4811, "perfect_crystal's_ballistic_conductance_per_fOhm_m2": {"lower grain": 0.995, "upper grain": 0.964}, "percent_of_channels_reflected": {"lower grain": 51.7, "upper grain": 50.1}, "percent_that_must_reflect_for_want_of_a_channel_at_the_same_wavevector_of_this_cell": {"lower grain": 6.0, "upper grain": 3.0}, "change_in_the_resistance_on_every_other_k_point_percent": 1.6}, "LAK": {"specific_resistance_fOhm_m2": 1.16, "conductance_per_fOhm_m2": 0.447, "perfect_crystal's_ballistic_conductance_per_fOhm_m2": {"lower grain": 0.944, "upper grain": 0.915}, "percent_of_channels_reflected": {"lower grain": 52.6, "upper grain": 51.2}, "percent_that_must_reflect_for_want_of_a_channel_at_the_same_wavevector_of_this_cell": {"lower grain": 7.0, "upper grain": 4.0}, "change_in_the_resistance_on_every_other_k_point_percent": 0.3}}, "its_range_across_methods_as_percent_of_their_mean": 9.3, "resistivity_that_one_such_boundary_across_a_line_every_10_nm_would_add_uOhm_cm": {"r²SCAN": 11.3, "PBEsol": 10.6, "LAK": 11.6}, "the_clean_boundary": {"r²SCAN_energy_J_m2": 0.49, "specific_resistance_fOhm_m2": {"r²SCAN": 0.999, "PBEsol": 0.932, "LAK": 1.03}}, "added_resistance": {"fOhm_m2": {"r²SCAN": 0.127, "PBEsol": 0.126, "LAK": 0.127}, "as_percent_of_the_clean": {"r²SCAN": 12.7, "PBEsol": 13.5, "LAK": 12.3}, "agreement": "Every method has the resistance rise.", "fOhm_m2_on_every_other_k_point": {"r²SCAN": 0.123, "PBEsol": 0.126, "LAK": 0.126}}, "the_boundary": {"about": "In r²SCAN, against the perfect crystal with as many atoms. An atom is disturbed if its dozen or so nearest neighbours lie, as a root mean square, over 0.24 Å from their places on either side, where one of the wrong element counts as missing. Those counts, the distances and the holes are of the host's atoms alone. A guest's neighbours reach to 1.25 times its shortest bond to another element, allowing for the atoms' sizes.", "guests": [{"height_over_the_boundary's_plane_A": 1.6, "neighbours_A": [["Al", 1.85], ["Al", 1.88], ["Al", 1.94], ["Al", 1.94]], "Voronoi_volume_A3": 10.3}, {"height_over_the_boundary's_plane_A": 0.1, "neighbours_A": [["Al", 1.78], ["Al", 1.83], ["Al", 1.86]], "Voronoi_volume_A3": 12.1}], "the_guest_in_the_bulk": {"sort": "an added atom", "neighbours_A": [["Al", 1.92], ["Al", 1.92], ["Al", 1.92], ["Al", 1.92]], "Voronoi_volume_A3": 10.6}, "with_the_guests": {"repeat's_area_A2": 110.3, "excess_volume_A3_per_A2": 0.12, "disturbed_atoms_per_nm2": 45.3, "thickness_of_their_layer_A": 7.4, "change_in_pairs_within_2.96_A_per_nm2": {"Al–Al": 23.6, "Al–Cu": -2.7, "Cu–Cu": 0.0}, "shortest_distances_A": {"Al–Al": {"here": 2.61, "in_the_bulk": 2.7}, "Al–Cu": {"here": 2.35, "in_the_bulk": 2.56}, "Cu–Cu": {"here": 2.35, "in_the_bulk": 2.4}}, "roomiest_hole's_distance_to_its_atoms_A": {"here": 2.18, "in_the_bulk": 1.85}}, "clean": {"repeat's_area_A2": 110.3, "excess_volume_A3_per_A2": 0.05, "disturbed_atoms_per_nm2": 42.6, "thickness_of_their_layer_A": 7.5, "change_in_pairs_within_2.96_A_per_nm2": {"Al–Al": 19.9, "Al–Cu": -2.7, "Cu–Cu": -0.9}, "shortest_distances_A": {"Al–Al": {"here": 2.62, "in_the_bulk": 2.7}, "Al–Cu": {"here": 2.34, "in_the_bulk": 2.56}, "Cu–Cu": {"here": 2.35, "in_the_bulk": 2.4}}, "roomiest_hole's_distance_to_its_atoms_A": {"here": 2.13, "in_the_bulk": 1.85}}}, "structure": {"repeat_in_the_plane_A": [[9.7691, 0.0, 0.0], [3.799, 11.289, 0.0]], "lower_crystal": {"fills_the_heights_below_A": 0.0, "vectors_A": [[-9.7691, 0.0, 0.0], [-3.799, -11.289, 0.0], [3.1029, 3.6834, 0.7826]], "atoms_A": [["Cu", 4.945, 4.665, 0.39], ["Cu", 4.364, 6.385, 1.958], ["Al", 1.897, 4.62, -2.565], ["Al", 6.161, 6.907, 0.218], ["Al", 4.988, 5.257, -2.099], ["Al", 3.07, 6.271, -0.249]]}, "atoms_between_A": [["Al", 6.175, 6.904, 0.214], ["Al", 10.507, 5.02, 0.26], ["Cu", 4.932, 4.652, 0.367], ["Cu", 11.712, 10.301, 0.389], ["Al", 6.178, 9.973, 0.546], ["Al", 10.509, 8.074, 0.567], ["Al", 3.819, 8.711, 1.015], ["Al", 9.249, 10.598, 1.015], ["Cu", 1.258, 2.702, 1.174], ["Cu", 8.049, 8.382, 1.192], ["Al", 5.465, 2.316, 1.279], ["Al", 9.812, 0.464, 1.337], ["Al", 8.579, 2.966, 1.76], ["Al", 3.112, 1.091, 1.843], ["Cu", 4.365, 6.397, 1.923], ["Cu", 7.356, 0.719, 1.958], ["Al", 8.597, 6.06, 2.09], ["Al", 3.124, 4.16, 2.105], ["Al", 6.263, 4.769, 2.511], ["Al", 11.654, 6.672, 2.553], ["Cu", 10.456, 4.429, 2.748], ["Cu", 7.452, 10.1, 2.786], ["Al", 6.213, 7.888, 2.862], ["Al", 11.661, 9.725, 2.912], ["Al", 4.981, 10.384, 3.366], ["Al", 9.298, 8.491, 3.427], ["Cu", 6.762, 2.454, 3.457], ["Cu", 3.756, 8.135, 3.49], ["Al", 1.186, 2.127, 3.689], ["Al", 5.558, 0.211, 3.733], ["Al", 4.277, 2.683, 3.986], ["Al", 8.656, 0.845, 4.172], ["Cu", 9.831, 6.165, 4.288], ["Al", 4.235, 5.731, 4.31], ["Cu", 3.02, 0.518, 4.378], ["Al", 8.669, 3.836, 4.43], ["Al", 7.399, 6.459, 4.781], ["Cu", 6.251, 4.208, 4.973], ["Al", 1.819, 4.526, 5.086], ["Cu", 13.003, 9.896, 5.135], ["Al", 11.648, 7.715, 5.144], ["Al", 7.44, 9.527, 5.299], ["Al", 5.114, 8.223, 5.609], ["Al", 10.507, 10.143, 5.845], ["Al", 6.778, 1.923, 5.922], ["Cu", 9.241, 7.895, 5.949], ["Cu", 2.359, 2.24, 5.995], ["Al", 1.225, 0.033, 6.198], ["Al", 4.273, 3.752, 6.371], ["Cu", 5.571, 5.961, 6.386], ["Al", 4.431, 0.687, 6.425], ["Al", 9.722, 2.569, 6.615], ["Al", 9.361, 5.496, 6.661], ["Cu", 8.509, 0.327, 6.815], ["Al", 3.168, 6.2, 6.917], ["Al", 3.22, 8.977, 7.398], ["Al", 7.289, 7.636, 7.466], ["Cu", 8.683, 9.782, 7.569], ["Al", 6.757, 4.442, 7.819], ["Al", 10.741, 7.575, 7.896], ["O", 5.193, 10.912, 7.971], ["Cu", 5.494, 2.331, 8.011], ["Al", 1.638, 4.363, 8.118], ["Cu", 4.987, 7.248, 8.279], ["Al", 3.042, 2.168, 8.418], ["Al", 7.852, 1.94, 8.629], ["Cu", 9.019, 4.158, 8.656], ["Cu", 4.22, 4.448, 8.686], ["Al", 11.078, 10.208, 8.695], ["Al", 6.571, 10.185, 8.839], ["Al", 3.859, 11.271, 9.21], ["Al", 5.131, 0.368, 9.393], ["Cu", 2.783, 6.237, 9.481], ["O", 3.212, 0.665, 9.488], ["Cu", 7.709, 6.149, 9.494], ["Al", 8.844, 8.427, 9.737], ["Al", 3.903, 8.447, 9.989], ["Cu", 6.43, 8.124, 10.218], ["Al", 10.13, 5.836, 10.223], ["Cu", 11.248, 8.126, 10.337], ["Al", 10.166, 2.786, 10.354], ["Al", 5.272, 5.877, 10.425], ["Al", 5.375, 2.943, 10.488], ["Al", 2.754, 4.105, 10.877], ["Al", 7.735, 4.084, 10.912], ["Cu", 10.139, 10.137, 11.062], ["Al", 7.59, 1.063, 11.169], ["Cu", 5.267, 10.029, 11.176], ["Al", 2.72, 0.928, 11.281], ["Cu", 0.281, 0.728, 11.732], ["Al", 7.704, 9.747, 11.882], ["Al", 12.505, 9.864, 11.916], ["Cu", 5.189, 0.738, 11.922], ["Al", 7.691, 6.704, 11.994], ["Al", 2.782, 6.707, 12.012], ["Al", 10.038, 7.984, 12.541], ["Al", 5.191, 7.924, 12.556], ["Cu", 3.946, 2.659, 12.598], ["Cu", 8.89, 2.653, 12.655], ["Al", 10.113, 4.857, 12.734], ["Al", 5.222, 4.836, 12.843], ["Al", 1.515, 2.355, 13.373], ["Al", 6.431, 2.372, 13.388], ["Cu", 2.759, 4.582, 13.437], ["Cu", 7.679, 4.586, 13.441], ["Al", 5.33, 10.602, 13.606], ["Al", 10.234, 10.621, 13.617], ["Al", 8.809, 0.56, 14.076], ["Al", 3.893, 0.555, 14.09], ["Cu", 11.341, 6.529, 14.215], ["Cu", 6.477, 6.518, 14.246], ["Al", 12.596, 8.748, 14.328], ["Al", 7.722, 8.733, 14.335], ["Al", 4.017, 6.235, 14.931], ["Al", 8.916, 6.241, 14.935], ["Cu", 5.274, 8.465, 15.016], ["Cu", 10.159, 8.477, 15.019], ["Al", 4.025, 3.187, 15.145], ["Al", 8.927, 3.178, 15.151]], "upper_crystal": {"fills_the_heights_above_A": 15.408, "vectors_A": [[-4.8846, 0.0, 0.0], [1.0856, -11.289, 0.0], [-2.3837, 3.8727, 1.57]], "atoms_A": [["Cu", 11.343, 6.538, 14.231], ["Cu", 10.154, 8.477, 15.014], ["Al", 8.921, 3.185, 15.158], ["Al", 10.076, 7.957, 12.517], ["Al", 10.094, 4.892, 12.733], ["Al", 8.903, 6.25, 14.942]]}}, "run_times": ["search for the boundary's low forms, on the learned potentials NEP89, PET-MAD-XS and PET-MAD, 5 runs: 5,641 to 5,712 s each on 32 vCPUs (AMD EPYC, Intel Xeon).", "anneals by molecular dynamics, and relaxations with a learned potential, and not DFT (238 atoms): 636 s on one shared H100.", "r²SCAN relaxation of a form of the boundary, in our DFT code, 17 runs (238 atoms): 13 to 20 s each on one H100.", "r²SCAN single points of the grains' perfect crystals, in our DFT code (6 atoms): 6 s on one H200.", "r²SCAN relaxation of the clean boundary, in our DFT code (234 atoms): 15 s on one H200.", "relaxations of the guest in the perfect crystal's holes, on the learned potential PET-MAD (145 atoms): 331 s on 32 vCPUs (AMD EPYC).", "r²SCAN relaxation of the guest in the perfect crystal, in our DFT code, 2 runs (145 atoms): 13 to 18 s each on one H200.", "r²SCAN single point of the perfect supercell, in our DFT code, 2 runs (144 atoms): 9 to 60 s each on one H200.", "r²SCAN single point of the guest in the perfect crystal, in our DFT code (145 atoms): 54 s on one H200.", "PBEsol relaxation of the bulk, in our DFT code (6 atoms): 36 s on 16 vCPUs (AMD EPYC).", "PBEsol single point of the guest in the perfect crystal, in our DFT code (145 atoms): 36 s on one H200.", "PBEsol single point of the perfect supercell, in our DFT code (144 atoms): 23 s on one H200.", "RPBE relaxation of the bulk, in our DFT code (6 atoms): 35 s on 16 vCPUs (AMD EPYC).", "RPBE single point of the guest in the perfect crystal, in our DFT code (145 atoms): 38 s on one H200.", "RPBE single point of the perfect supercell, in our DFT code (144 atoms): 26 s on one H200.", "r²SCAN single point of the bicrystal with its guests, in our DFT code (238 atoms): 49 s on one H100.", "r²SCAN single points of the grains' perfect crystals, in our DFT code (6 atoms): 16 s on one H100.", "PBEsol single point of the bicrystal with its guests, in our DFT code (238 atoms): 44 s on one H100.", "PBEsol single points of the grains' perfect crystals, in our DFT code (6 atoms): 13 s on one H100.", "RPBE single point of the bicrystal with its guests, in our DFT code (238 atoms): 28 s on one H100.", "RPBE single points of the grains' perfect crystals, in our DFT code (6 atoms): 15 s on one H100.", "r²SCAN single point of the bicrystal, in our DFT code (234 atoms): 45 s on one H100.", "PBEsol single point of the bicrystal, in our DFT code (234 atoms): 30 s on one H100.", "RPBE single point of the bicrystal, in our DFT code (234 atoms): 33 s on one H100.", "r²SCAN transmission in our DFT code, 2 runs (345 to 347 atoms): 150 to 157 s each on one H100.", "PBEsol transmission in our DFT code, 2 runs (345 to 347 atoms): 131 to 132 s each on one H100.", "LAK transmission in our DFT code, 2 runs (345 to 347 atoms): 161 to 174 s each on one H100.", "r²SCAN relaxation of the boundary with its guests taken out again, in our DFT code (234 atoms): 17 s on one H100."]}